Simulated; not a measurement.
{"formula": "NaBaAlS3", "space_group": "Pnma", "property": "lattice thermal conductivity", "of": {"temperature_K": 300}, "method": {"name": "the phonons' Boltzmann equation with three-phonon, four-phonon and isotope scattering, and wave-like tunnelling between branches, on forces from r²SCAN", "program": "The DFT code, phono3py 4.13 and FourPhonon 1.3, with our own scripts for the force constants", "known_error": "In our test of r²SCAN near 300 K on 7 crystals with such strongly damped phonons, it was typically a factor of 1.4 from the measured value, and mostly too low."}, "notes": ["The conductivity is a mean over directions, for the perfect lattice as it is at 0 K, whether or not that survives to this temperature.", "The force constants were fitted to the forces in 36 randomly displaced supercells, with Born charges found by perturbation theory with r²SCAN.", "The strongest bonds set the cubic forces' share, which says little of a loosely held atom.", "The carriers' medians are weighted by the heat that each mode carries, and that of the free path needn't be the product of the other two. These medians follow whichever modes still carry the heat, so more scattering can raise them.", "Branches are counted from the lowest at each wavevector.", "The phonons' mesh has 105 wavevectors, and a listed mode's share of the heat is that of all its equivalent wavevectors together. The modes nearest Γ also stand for the longer waves that the mesh misses, so their shares, and those of the lowest frequencies, depend on the mesh.", "Tunnelling between branches is in the conductivity, and is left out of the shares of the heat and of the medians.", "An element's sites are numbered in the order in which the structure lists them.", "Wavevectors q are in the reciprocal axes of the conventional cell.", "The remaining notes are on the crystal's structure and ground state.", "The gap in r²SCAN is typically 20 to 30% too narrow, by our tests."], "caution": "Some of these results are doubtful; see the notes after them.", "structure": {"cell": {"a": 19.763, "b": 8.845, "c": 6.887}, "sites": [["Na", "4a", 0, 0, 0], ["Na", "4c", 0.102, 0.25, 0.3246], ["Ba", "8d", 0.169, 0.5104, 0.7361], ["Al", "4c", 0.3133, 0.25, 0.749], ["Al", "4c", 0.457, 0.25, 0.8924], ["S", "4c", 0.0572, 0.25, 0.7518], ["S", "4c", 0.2422, 0.25, 0.9973], ["S", "4c", 0.2488, 0.25, 0.4878], ["S", "4c", 0.4543, 0.25, 0.2169], ["S", "8d", 0.1108, 0.5575, 0.2697]], "relaxed_in": "r²SCAN", "starting_structure": "a measured one from the Crystallography Open Database"}, "values": {"conductivity_W_per_m_K": 0.63, "conductivity_by_axis_W_per_m_K": {"a": 0.57, "b": 0.72, "c": 0.59}, "isotopically_pure_conductivity_W_per_m_K": 0.63, "conductivity_in_100_nm_grains_W_per_m_K": 0.58, "conductivity_by_axis_within_one_100_nm_grain_W_per_m_K": {"a": 0.52, "b": 0.67, "c": 0.54}, "frequency_below_which_heat_is_carried_in_100_nm_grains_cm-1": {"50%": 39, "90%": 229}, "percent_of_heat_by_the_lowest_three_branches_in_100_nm_grains": 50, "lattice_thermal_diffusivity_mm2_per_s": 0.42, "isochoric_heat_capacity_MJ_per_m3_K": 1.49, "heat_carriers": {"median_free_path_nm": 8.0, "median_speed_km_per_s": 2.1, "median_lifetime_ps": 3.5, "percent_of_heat_capacity_that_carries_half_the_heat": 0.63}, "frequency_below_which_heat_is_carried_cm-1": {"50%": 35, "90%": 215}, "percent_of_heat_by_frequency_cm-1": {"0 to 50": 70, "50 to 100": 8, "100 to 150": 4, "150 to 200": 6, "200 to 250": 4, "250 to 300": 1, "300 to 350": 0, "350 to 400": 0, "400 to 450": 1, "450 to 500": 5, "over 500": 1}, "percent_of_heat_by_branch": {"1": 17, "2": 26, "3": 12, "4": 5, "5": 9, "6": 2, "7 to 144": 29}, "modes_that_carry_the_most_heat": [{"branch": 2, "at": "q = (1/3, 0, 0)", "equivalent_wavevectors": 2, "frequency_cm-1": 15, "speed_km_per_s": 2.6, "lifetime_ps": 26, "percent_of_heat": 4.7}, {"branch": 3, "at": "q = (0, 0, 1/7)", "equivalent_wavevectors": 2, "frequency_cm-1": 26, "speed_km_per_s": 3.3, "lifetime_ps": 11, "percent_of_heat": 4.1}, {"branch": 5, "at": "q = (1/3, 1/5, 0)", "equivalent_wavevectors": 4, "frequency_cm-1": 43, "speed_km_per_s": 3.8, "lifetime_ps": 4.5, "percent_of_heat": 3.9}, {"branch": 2, "at": "q = (1/3, 1/5, 1/7)", "equivalent_wavevectors": 8, "frequency_cm-1": 29, "speed_km_per_s": 2.2, "lifetime_ps": 7.5, "percent_of_heat": 3.8}, {"branch": 2, "at": "q = (0, 1/5, 1/7)", "equivalent_wavevectors": 4, "frequency_cm-1": 26, "speed_km_per_s": 2.3, "lifetime_ps": 12, "percent_of_heat": 3.8}, {"branch": 2, "at": "q = (0, 1/5, 0)", "equivalent_wavevectors": 2, "frequency_cm-1": 20, "speed_km_per_s": 2.6, "lifetime_ps": 12, "percent_of_heat": 3.0}, {"branch": 2, "at": "q = (1/3, 0, 1/7)", "equivalent_wavevectors": 4, "frequency_cm-1": 22, "speed_km_per_s": 2.4, "lifetime_ps": 8.8, "percent_of_heat": 2.8}, {"branch": 1, "at": "q = (1/3, 0, 1/7)", "equivalent_wavevectors": 4, "frequency_cm-1": 21, "speed_km_per_s": 2.3, "lifetime_ps": 8.8, "percent_of_heat": 2.5}], "heat_capacity_weighted_anharmonic_linewidth_percent_of_frequency": 6.2, "cubic_forces_at_classical_thermal_displacements_percent_of_harmonic": 19, "four_phonon_percent_of_heat_carrying_phonons_scattering": 15, "tunnelling_percent_of_conductivity": 40}, "ground_state": {"method": "r²SCAN", "program": "dft", "energy_above_hull_meV_per_atom": 0, "magnetic_order": "none"}, "notes_on_the_results": {"notes": ["The conductivity would be 13% higher without four-phonon scattering, and unchanged in the relaxation-time approximation.", "Our own correction for the longest sound waves, which phono3py's mesh samples poorly, gives 11% of the conductivity.", "The grains' walls are taken to scatter every phonon. The conductivity in grains includes 0.25 W/(m K) of tunnelling, which was calculated again with the walls' scattering added to the modes' widths. The values by axis within one grain include tunnelling.", "Tunnelling isn't calculated again for the mean values without four-phonon scattering and with one isotope of each element, but is held at 0.25 W/(m K).", "By the fitted force constants, the lowest optical mode at Γ is 33 cm⁻¹, moving the atoms mostly along c, with 74% of its kinetic energy on Ba and 17% on S; and the lowest mode of the waves that double the cell, at q = (1/2, 0, 0), is 18 cm⁻¹, moving the atoms mostly along c, with 49% of its kinetic energy on Ba and 34% on S (11% on S5). Under 40 cm⁻¹ the fit can be off by tens of cm⁻¹, and can hide a weak instability. A mode can be low because its atoms are heavy, so these shares needn't show which atom is held most loosely.", "At 300 K its phonons are strongly damped. Heat then also shifts their frequencies, which is left out, and can change the value by a third or more.", "A separate calculation of its harmonic spectrum, by frozen waves, found no imaginary mode at its own wavevectors.", "The remaining notes are on the crystal's structure and ground state.", "The crystal's relaxation moved far from the starting structure."]}, "run_times": {"this_property": ["Drawing of randomly displaced supercells: 3 s on 4 vCPUs (Intel Xeon).", "r²SCAN single point, 40 runs: from 18 s (144 atoms, 2 k-points) to 2.7 min (240 atoms, 2×2×2 k-mesh) on 16 vCPUs (Intel Xeon), summing to 31 min.", "r²SCAN DFPT permittivity and Born charges with their ground state (48 atoms, 8 k-points, further k-points of its own for the field's response): 5.2 min on 16 vCPUs (Intel Xeon).", "phono3py and FourPhonon, phonon Boltzmann transport with three-phonon scattering and randomly sampled four-phonon processes, after a fit of force constants to given forces (48 atoms, 105 three-phonon q-points): 17 min on 16 vCPUs (Intel Xeon).", "Together these used 14 vCPU-hours."]}}